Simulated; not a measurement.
{"series": "CH3CO* + O* → CH2CO* + OH*, on the clean faces of conductors", "what_changes": "the face", "about": "These values are gathered from the members' own records, and the series may have further members that aren't given here. A pair of members is compared in the methods that have both. The methods disagree on it if two put it in opposite orders, each by more than any stated margin, and it's otherwise too close to tell if one is within that margin. Signs are counted likewise. A percentage is null where the mean size is within the margin. Agreement between methods doesn't show that they're right.", "quantities": [{"quantity": "the reaction's energy, in eV", "methods_and_checks": ["Plane-wave PAW DFT. rev-vdW-DF2 made the structures and vibrations, from starts that learned potentials proposed, and r²SCAN+rVV10, optB88-vdW and RPBE are single points on those structures. optB88-vdW is close kin to rev-vdW-DF2, so their agreement shows little, and RPBE has no dispersion, so it binds large fragments too weakly. A star marks what is adsorbed. Each fragment is alone in its cell on a clean face, where a film that grows is crowded and rough. Energies are electronic, with no zero-point energy unless they say so. Against 9 binding energies of H, O and small molecules on Ru, Rh and Ir, derived from measurements, the mean absolute error was 0.33 eV (29% of the mean size) in rev-vdW-DF2, 0.49 (43%) in r²SCAN+rVV10, 0.33 (29%) in optB88-vdW and 0.29 (25%) in RPBE. In rev-vdW-DF2, all of them were too strong. RPBE's error is mostly that of NH₃ and two alkanes, which it binds too weakly or not at all. In rev-vdW-DF2, 7 differences between them of over 0.2 eV (0.61 on average) were 25% off, and 100% had the right sign. So rev-vdW-DF2 missed our pass mark (0.2 eV and 25%, with differences under 50% off and 85% right in sign). Trends between faces are barely tested. No measured case had a halogen, a precursor or a large ligand, or was on Mo or a compound."], "members": [{"member": "Co(0001)", "rev-vdW-DF2": 0.44, "r²SCAN+rVV10": 0.32, "optB88-vdW": 0.52, "RPBE": 0.59}, {"member": "Ir(111)", "rev-vdW-DF2": 0.49, "r²SCAN+rVV10": 0.41, "optB88-vdW": 0.58, "RPBE": 0.69}, {"member": "Ir(211)", "rev-vdW-DF2": 0.32, "r²SCAN+rVV10": 0.32, "optB88-vdW": 0.37, "RPBE": 0.4}, {"member": "Mo(110)", "rev-vdW-DF2": 0.9, "r²SCAN+rVV10": 0.9, "optB88-vdW": 0.92, "RPBE": 0.99}, {"member": "Ni(111)", "rev-vdW-DF2": 0.42, "r²SCAN+rVV10": 0.12, "optB88-vdW": 0.5, "RPBE": 0.61}, {"member": "Ru(0001)", "rev-vdW-DF2": 0.51, "r²SCAN+rVV10": 0.49, "optB88-vdW": 0.6, "RPBE": 0.74}, {"member": "Ru(10-15)", "rev-vdW-DF2": 0.12, "r²SCAN+rVV10": 0.03, "optB88-vdW": 0.17, "RPBE": 0.37}, {"member": "W(110)", "rev-vdW-DF2": 1.06, "r²SCAN+rVV10": 1.08, "optB88-vdW": 1.08, "RPBE": 1.16}], "agreement": {"margin": 0.05, "all methods but RPBE": {"on_each_member's_sign": {"agree": 7, "disagree": 0, "too_close_to_tell": 1}, "on_each_pair's_order": {"agree": 23, "disagree": 1, "too_close_to_tell": 4}}, "all methods": {"on_each_member's_sign": {"agree": 7, "disagree": 0, "too_close_to_tell": 1}, "on_each_pair's_order": {"agree": 22, "disagree": 1, "too_close_to_tell": 5}}, "r²SCAN+rVV10 against rev-vdW-DF2": {"on_each_member's_sign": {"agree": 7, "disagree": 0, "too_close_to_tell": 1}, "on_each_pair's_order": {"agree": 23, "disagree": 1, "too_close_to_tell": 4}, "mean_difference": -0.0737, "mean_absolute_difference_as_percent_of_the_mean_size": 14.8, "mean_absolute_difference_in_changes_between_members_as_percent_of_their_mean_size": 32.3}, "optB88-vdW against rev-vdW-DF2": {"on_each_member's_sign": {"agree": 8, "disagree": 0}, "on_each_pair's_order": {"agree": 25, "disagree": 0, "too_close_to_tell": 3}, "mean_difference": 0.06, "mean_absolute_difference_as_percent_of_the_mean_size": 11.3, "mean_absolute_difference_in_changes_between_members_as_percent_of_their_mean_size": 9.8}, "RPBE against rev-vdW-DF2": {"on_each_member's_sign": {"agree": 8, "disagree": 0}, "on_each_pair's_order": {"agree": 24, "disagree": 0, "too_close_to_tell": 4}, "mean_difference": 0.161, "mean_absolute_difference_as_percent_of_the_mean_size": 30.3, "mean_absolute_difference_in_changes_between_members_as_percent_of_their_mean_size": 22.8}}}, {"quantity": "the barrier, as the rise from the reactants to the highest of them, the top and the products, in eV", "methods_and_checks": ["Plane-wave PAW DFT. rev-vdW-DF2 made the structures and vibrations, from starts that learned potentials proposed, and r²SCAN+rVV10, optB88-vdW and RPBE are single points on those structures. optB88-vdW is close kin to rev-vdW-DF2, so their agreement shows little, and RPBE has no dispersion, so it binds large fragments too weakly. A star marks what is adsorbed. Each fragment is alone in its cell on a clean face, where a film that grows is crowded and rough. Energies are electronic, with no zero-point energy unless they say so. Against 15 barriers of small molecules on Ru, Rh, Ir and NiAl, derived from measurements (three are those of functionals that match molecular beams, one of them RPBE), the mean absolute error was 0.41 eV (46% of the mean size) in rev-vdW-DF2, 0.50 (55%) in r²SCAN+rVV10, 0.35 (39%) in optB88-vdW and 0.16 (18%) in RPBE. On average rev-vdW-DF2 put the 7 from the gas 0.56 eV (77%) too low, the 5 splittings on the surface 0.29 eV (31%) too low and the 3 recombinations 0.28 eV (22%) too high. In rev-vdW-DF2, 29 differences between them of over 0.2 eV (0.87 on average) were 58% off, and 86% had the right sign. So rev-vdW-DF2 missed our pass mark (0.2 eV and 25%, with differences under 50% off and 85% right in sign). RPBE met it. Trends between faces are barely tested. No measured case had a halogen, a precursor or a large ligand, or was on Mo or a silicide."], "members": [{"member": "Co(0001)", "rev-vdW-DF2": 1.19, "r²SCAN+rVV10": 1.0, "optB88-vdW": 1.22, "RPBE": 1.28}, {"member": "Ir(111)", "rev-vdW-DF2": 1.24, "r²SCAN+rVV10": 1.29, "optB88-vdW": 1.28, "RPBE": 1.39}, {"member": "Ir(211)", "rev-vdW-DF2": 1.58, "r²SCAN+rVV10": 1.65, "optB88-vdW": 1.59, "RPBE": 1.96}, {"member": "Mo(110)", "rev-vdW-DF2": 1.39, "r²SCAN+rVV10": 1.44, "optB88-vdW": 1.47, "RPBE": 1.52}, {"member": "Ni(111)", "rev-vdW-DF2": 1.14, "r²SCAN+rVV10": 0.98, "optB88-vdW": 1.15, "RPBE": 1.2}, {"member": "Ru(0001)", "rev-vdW-DF2": 1.41, "r²SCAN+rVV10": 1.54, "optB88-vdW": 1.45, "RPBE": 1.52}, {"member": "Ru(10-15)", "rev-vdW-DF2": 1.11, "r²SCAN+rVV10": 1.1, "optB88-vdW": 1.28, "RPBE": 1.53}, {"member": "W(110)", "rev-vdW-DF2": 1.47, "r²SCAN+rVV10": 1.53, "optB88-vdW": 1.55, "RPBE": 1.6}], "agreement": {"margin": 0.05, "all methods but RPBE": {"on_each_member's_sign": {"agree": 8, "disagree": 0}, "on_each_pair's_order": {"agree": 20, "disagree": 1, "too_close_to_tell": 7}}, "all methods": {"on_each_member's_sign": {"agree": 8, "disagree": 0}, "on_each_pair's_order": {"agree": 18, "disagree": 2, "too_close_to_tell": 8}}, "r²SCAN+rVV10 against rev-vdW-DF2": {"on_each_member's_sign": {"agree": 8, "disagree": 0}, "on_each_pair's_order": {"agree": 22, "disagree": 1, "too_close_to_tell": 5}, "mean_difference": 0.0, "mean_absolute_difference_as_percent_of_the_mean_size": 6.8, "mean_absolute_difference_in_changes_between_members_as_percent_of_their_mean_size": 62.6}, "optB88-vdW against rev-vdW-DF2": {"on_each_member's_sign": {"agree": 8, "disagree": 0}, "on_each_pair's_order": {"agree": 21, "disagree": 1, "too_close_to_tell": 6}, "mean_difference": 0.0575, "mean_absolute_difference_as_percent_of_the_mean_size": 4.4, "mean_absolute_difference_in_changes_between_members_as_percent_of_their_mean_size": 28.2}, "RPBE against rev-vdW-DF2": {"on_each_member's_sign": {"agree": 8, "disagree": 0}, "on_each_pair's_order": {"agree": 20, "disagree": 2, "too_close_to_tell": 6}, "mean_difference": 0.184, "mean_absolute_difference_as_percent_of_the_mean_size": 14.0, "mean_absolute_difference_in_changes_between_members_as_percent_of_their_mean_size": 71.1}}}]}